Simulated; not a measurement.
{"formula": "CrCo2Zn", "space_group": "P4/mmm", "property": "magnetic ground state among collinear orders", "method": {"name": "r²SCAN", "program": "dft", "known_error": "On metals of V to Ni other than oxides and halides in our tests, it told rightly whether a magnet has a net moment or is an antiferromagnet in 82 of 96, made strong magnets' net moments 14% too large on average, and gave moments to 13 of 22 that have no magnetic order. Its competing phases and elements may have used any of our builds. Put on one zero, their energies agreed within 0.13 meV per atom in nine of ten, but about one magnetic run in fifty ended in another state."}, "notes": ["The moments are spins alone, and a site's is that within a sphere whose radius is about 0.4 of its atom's shortest bond.", "r²SCAN puts the magnetic metals Cr, Fe and Co too low in energy beside many of their compounds, so one that has been made can seem unstable, most of all where that element is among its competing phases.", "Plain r²SCAN's moments in the antiferromagnetic metals that we tested were about right where the measured ones are large, but 1 to 2 μB too high where those are about 2 μB or less. Plain r²SCAN also gives moments, small or large, to many metals that have no magnetic order."], "caution": "Some of these results are doubtful; see the notes after them.", "structure": {"cell": {"a": 2.755, "c": 6.186}, "sites": [["Cr", "1a", 0, 0, 0], ["Co", "2h", 0.5, 0.5, 0.2397], ["Zn", "1b", 0, 0, 0.5]], "relaxed_in": "r²SCAN", "starting_structure": "a calculated one from the Alexandria database"}, "values": {"magnetic_order": "antiferromagnetic", "kind_of_order_is_decided_in_this_method": true, "net_moment_μB_per_formula_unit": 0.0, "site_moments_μB": {"Cr": [1.79, -1.79], "Co": [1.48, -1.48]}, "list_of_orders": [{"order": "the ground state's order (spins opposed in half of the Co–Cr pairs at 2.45 Å, all of the Cr–Cr pairs at 2.76 Å, none of the Co–Co pairs at 2.97 Å and none at 3.22 Å)", "energy_meV_per_magnetic_atom": -46}, {"order": "spins opposed in half of the Co–Cr pairs at 2.45 Å, all of the Cr–Cr pairs at 2.76 Å, all of the Co–Co pairs at 2.97 Å and all at 3.22 Å", "energy_meV_per_magnetic_atom": -2.2}, {"order": "parallel spins (1.2 μB on Cr and 1.2 μB on Co)", "energy_meV_per_magnetic_atom": 0}, {"order": "Co opposed to Cr (spins opposed in all of the Co–Cr pairs at 2.45 Å, none of the Cr–Cr pairs at 2.76 Å, none of the Co–Co pairs at 2.97 Å and none at 3.22 Å) (1.0 μB on Co)", "energy_meV_per_magnetic_atom": 106}]}, "ground_state": {"method": "r²SCAN", "program": "dft", "energy_above_hull_meV_per_atom": 163}, "notes_on_the_results": {"notes": ["By their coarse meshes of k-points, the list's energies can be several meV off.", "Spins are opposed in half of the Co–Cr pairs at 2.45 Å and in all of the Co–Co pairs at 2.76 Å. The spins form alternating (110) layers, 1.9 Å apart.", "This is the lowest state found from 31 collinear starts. The list's distances and energies, per Cr or Co atom, are from rougher runs with fewer k-points, on one structure close to the final one. With the two compared states relaxed and with the full k-points, this state lies 15.8 meV per Cr or Co atom below parallel spins. The list leaves out further states, from +10.8 up.", "In its magnetic order, a distortion strains the crystal by up to 0.9%, which is averaged out in the structure that is given."]}}